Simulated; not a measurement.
{"formula": "Hf6ZrIn", "space_group": "Amm2", "property": "relaxed structure and formation energy", "method": {"name": "r²SCAN", "program": "dft", "known_error": "On alloys and other crystals with few anions or none in our tests, it missed measured formation enthalpies by 0.05 eV per atom and volumes by 1.5% on average. Its competing phases and elements may have used any of our builds. Put on one zero, their energies agreed within 0.13 meV per atom in nine of ten, but about one magnetic run in fifty ended in another state."}, "notes": ["A learned potential took the relaxation's first steps, and DFT finished it. No distortion of lower symmetry was looked for, except any that an order of spins or orbitals brings, so the crystal may be unstable against one.", "The values with spin–orbit coupling rest on a further run, with no atom moved. All the others leave it out.", "The hull is built from a list of measured and predicted phases of these elements, in the same method. Most of those were relaxed by a learned potential and then loosely by DFT, which in a few left the potential's cell as it was.", "In our tests the cohesive energies of 22 transition metals missed by 0.4 eV per atom on average, and a compound carries its elements' errors in proportion.", "The states at the Fermi level are averaged over about 0.1 eV.", "A label such as Hf1 counts that element's sites, in the structure's order.", "The formation energy is relative to hcp Hf, ω-Zr (lower in r²SCAN than its usual form) and tetragonal In.", "Our list of phases has no other structure of this formula, so none was compared."], "structure": {"cell": {"a": 4.306, "b": 9.058, "c": 9.114}, "sites": [["Hf", "2a", 0, 0, 0], ["Hf", "2b", 0.5, 0, 0.2422], ["Hf", "4d", 0, 0.2476, 0.2445], ["Hf", "4e", 0.5, 0.248, 0.9966], ["Zr", "2a", 0, 0, 0.4926], ["In", "2b", 0.5, 0, 0.7459]], "relaxed_in": "r²SCAN", "before_relaxation": {"source": "a calculated one from the Alexandria database", "space_group": "Amm2", "cell": {"a": 4.297, "b": 9.092, "c": 9.13}, "sites": [["Hf", "2a", 0, 0, 0], ["Hf", "2b", 0.5, 0, 0.243], ["Hf", "4d", 0, 0.2478, 0.246], ["Hf", "4e", 0.5, 0.2478, 0.9975], ["Zr", "2a", 0, 0, 0.4936], ["In", "2b", 0.5, 0, 0.7465]]}}, "values": {"formation_energy_eV_per_atom": -0.068, "energy_above_hull_meV_per_atom": 44, "cohesive_energy_eV_per_atom": 5.85, "band_gap_eV": 0.0, "states_at_fermi_level_per_eV_per_atom": 0.81, "unenhanced_sommerfeld_coefficient_mJ_per_K2_per_mol_of_atoms": 1.91, "density_g_per_cm3": 11.93, "volume_Å3_per_atom": 22.22, "magnetic_order": "none", "formation_energy_with_spin_orbit_eV_per_atom": -0.07, "band_gap_with_spin_orbit_eV": 0.0, "states_at_fermi_level_with_spin_orbit_per_eV_per_atom": 0.82, "dimensions_of_bonding": 3, "is_polar": true, "nearest_neighbours_Å": {"Hf–Hf": 3.08, "Hf–In": 3.14, "Hf–Zr": 3.14}, "neighbours": {"Hf1": "10 Hf at 3.08 to 3.26 Å and 2 In at 3.16 Å [cuboctahedron]", "Hf2": "10 Hf at 3.08 to 3.25 Å and 2 Zr at 3.14 Å [cuboctahedron]", "Hf3": "8 Hf at 3.11 to 3.26 Å, 2 In at 3.14 Å and 2 Zr at 3.18 and 3.24 Å [cuboctahedron]", "Hf4": "8 Hf at 3.11 to 3.25 Å, 2 Zr at 3.14 Å and 2 In at 3.20 and 3.22 Å [cuboctahedron]", "Zr": "10 Hf (6 at 3.14, 2 at 3.18 and 2 at 3.24 Å) and 2 In at 3.16 Å [cuboctahedron]", "In": "10 Hf at 3.14 to 3.22 Å and 2 Zr at 3.16 Å [cuboctahedron]"}, "lowest_mixture_of_other_formulas": [{"formula": "Hf", "share_of_atoms": 0.6}, {"formula": "Hf3In", "space_group": "I4/mmm", "share_of_atoms": 0.2, "formation_energy_eV_per_atom": -0.185, "structure_is_by_analogy": true}, {"formula": "Zr5In3", "space_group": "I4/mcm", "share_of_atoms": 0.2, "formation_energy_eV_per_atom": -0.375, "structure_is_by_analogy": true}], "energy_above_that_mixture_meV_per_atom": 44}, "notes_on_the_results": {"notes": ["No lower state came from starting with parallel or opposed spins."]}, "run_times": {"relaxation_and_ground_state": ["The learned potential PET-MAD, first guess at the structure, which DFT may not use (8 atoms): 15 s on 4 vCPUs (AMD EPYC).", "r²SCAN single point, 12 runs (8 atoms): from 12 s (180 k-points, light settings) to 48 s (180 k-points, spin-polarised, light settings) on 4 vCPUs, summing to 6.2 min.", "r²SCAN relaxation (8 atoms, 192 k-points, 5 steps): 10 s on 16 vCPUs (AMD EPYC).", "r²SCAN single point with band energies (8 atoms, 252 k-points, bands at 202 k-points): 13 s on 16 vCPUs (AMD EPYC).", "r²SCAN single point with density of states (8 atoms, 128 k-points, 1,024-point k-mesh for the density of states): 27 s on 16 vCPUs (Intel Xeon).", "r²SCAN+SOC single point with density of states (8 atoms, 128 k-points, 1,024-point k-mesh for the density of states): 32 s on 16 vCPUs (AMD EPYC).", "Together these used 48 vCPU-minutes."]}}